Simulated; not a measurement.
{"material": "amorphous Si₆₄La₂₈Al₈ oxynitride with 31% N", "family": "silicate glasses and oxynitrides", "design": {"base": "Si", "second": "Al", "second_percent": 8, "third": "La", "third_percent": 28, "fourth": null, "fourth_percent": 0, "nitrogen": 31}, "nominal_atomic_percent": {"Al": 3.11, "La": 10.87, "N": 18.96, "O": 42.21, "Si": 24.85}, "method": "One cell of this glass, which learned potentials quenched from the melt and DFT then relaxed. One cell's values scatter about the glass's. Springs kept the hot anions from pairing. So fast a quench leaves more disorder than a real glass has, and the composition may really crystallise or unmix. VASP then calculated the cells in r²SCAN+rVV10 at one k-point, without spin. A cell counts as relaxed if no force is over 0.15 eV/Å. A learned potential proposes how the ions follow a strain or a field, and directions in which it slides are pinned. That can leave one cell's modulus a fifth too high. The moduli are Voigt's averages, an upper bound. Neighbours are counted within 1.32 times the cation's usual distance to its three nearest anions, and their means are over the cations. The mean bond length averages each kind of bond's median. The formation energy is from the elements' crystals and molecules, whose runs had their own cutoff and k-meshes, with no correction. The electrons' responses are plain r²SCAN's. The spectrum is of independent electrons on a finer mesh, with the empty bands raised by HSE06's shift. Tauc's line is fitted where α is 30,000 to 200,000 per cm, and no gap is given where it ends well below the cells' lowest transitions. The index is at 633 nm, from ε∞ in a finite field, with that spectrum's dispersion.", "check_against_measurements": {"summary": "Against measurements on dense films and bulk glasses of oxides and oxynitrides, this method's mean error, and its root-mean-square error in a change, were: density 1% low and 5% (45 cases); Young's modulus 18% low and 21% (29 cases); index 1% high and 3% (34 cases); dielectric constant κ 3% low and 37% (76 cases); Tauc gap 13% low and 23% (31 cases, and 1 with no value). Over amorphous materials of all sorts, they were 1% high and 2% for 50 bond lengths, and 1% high and 13% for 53 coordination numbers. No formation energy or thermal conductivity was compared.", "properties": {"density": {"bar": "met", "least_change_taken_as_resolved": "12%"}, "Young's modulus": {"bar": "missed, with an error in a change of 21% (23% among films), against a bar of 11% and 64% for predicting no change", "least_change_taken_as_resolved": "26%"}, "refractive index": {"bar": "missed, with an error in a change of 4.1% among films, against a bar of 3.5% and 19% for predicting no change", "least_change_taken_as_resolved": "7%"}, "dielectric constant κ": {"bar": "missed, with an error in a change of 37% (45% among films), against a bar of 15% and 90% for predicting no change", "least_change_taken_as_resolved": "45%"}, "Tauc gap": {"bar": "missed, with an error in a change of 23%, against a bar of 9% and 39% for predicting no change", "least_change_taken_as_resolved": "26%"}, "mean bond length": {"bar": "missed, with an error in a change of 2.7% among films, against a bar of 2% and 22% for predicting no change", "least_change_taken_as_resolved": "4%"}, "mean coordination number": {"bar": "missed, with an error in a change of 13% (15% among films), against a bar of 10% and 69% for predicting no change", "least_change_taken_as_resolved": "17%"}}}, "atoms_in_the_cell": {"Al": 3, "La": 11, "N": 18, "O": 42, "Si": 24}, "density_g_per_cm3": 4.055, "youngs_modulus_gpa": 102.171, "mean_coordination": 5.079, "mean_bond_length_angstrom": 2.082, "formation_energy_ev_per_atom": -2.668, "static_dielectric_constant": 14.002, "refractive_index": 1.861, "tauc_gap_ev": 4.842, "bulk_modulus_gpa": 85.487, "shear_modulus_gpa": 39.272, "electronic_dielectric_constant": 3.386, "hse06_gap_between_levels_at_gamma_ev": 4.464, "failures": [], "structure_from_the_learned_potential": {"cubic_cell_side_angstrom": 10.954, "positions_angstrom": {"Al": [[10.607, 3.485, 10.406], [0.07, 9.523, 8.206], [2.283, 2.204, 5.351]], "La": [[0.533, 4.796, 7.456], [2.373, 3.647, 2.199], [6.325, 6.503, 0.717], [3.699, 7.388, 4.426], [7.481, 4.328, 8.247], [5.532, 8.401, 7.99], [5.111, 1.269, 7.203], [10.684, 8.26, 4.986], [10.093, 1.51, 5.528], [6.643, 0.513, 10.677], [10.707, 10.903, 0.546]], "N": [[8.597, 0.46, 1.798], [1.709, 1.743, 0.664], [7.183, 10.538, 6.499], [8.154, 2.125, 4.221], [1.672, 10.367, 2.149], [3.495, 3.714, 0.022], [5.428, 0.23, 4.486], [9.528, 4.625, 9.512], [3.572, 6.699, 8.101], [7.575, 9.691, 9.078], [8.1, 7.042, 9.986], [0.993, 7.821, 8.528], [4.275, 5.335, 5.77], [2.909, 0.906, 6.411], [5.924, 8.375, 5.286], [7.662, 9.381, 3.681], [10.135, 9.096, 9.944], [3.505, 10.589, 0.129]], "O": [[6.086, 6.087, 7.667], [10.117, 1.814, 10.03], [3.129, 9.007, 6.899], [1.46, 10.418, 9.213], [8.03, 4.528, 5.506], [8.385, 6.933, 4.401], [2.282, 9.918, 4.635], [4.515, 4.066, 8.298], [4.351, 10.441, 8.67], [9.998, 9.127, 2.136], [3.858, 5.251, 3.137], [7.734, 1.839, 9.004], [10.808, 6.541, 10.755], [6.275, 1.619, 2.183], [0.773, 10.057, 6.647], [5.408, 10.21, 1.828], [1.692, 7.077, 6.046], [1.385, 1.508, 3.92], [10.717, 10.565, 4.237], [1.444, 8.42, 0.376], [10.222, 5.881, 5.802], [9.674, 2.819, 7.505], [6.597, 2.827, 6.471], [5.223, 8.422, 10.743], [9.577, 0.279, 7.895], [6.163, 7.016, 2.95], [1.417, 7.718, 3.149], [7.843, 9.113, 0.748], [8.745, 5.574, 1.087], [5.936, 3.806, 4.072], [8.316, 3.135, 1.744], [10.785, 3.866, 1.209], [9.684, 4.782, 3.442], [1.194, 3.558, 9.57], [9.486, 8.941, 7.123], [0.944, 3.154, 5.962], [2.918, 1.585, 9.195], [3.53, 8.41, 1.879], [6.077, 4.627, 10.328], [3.426, 3.116, 4.403], [5.382, 2.146, 9.755], [3.753, 1.198, 2.393]], "Si": [[4.552, 5.515, 7.416], [4.833, 3.663, 9.931], [8.453, 8.688, 10.153], [0.446, 7.911, 10.138], [9.296, 5.972, 10.479], [9.273, 1.731, 8.636], [6.547, 10.024, 4.995], [9.384, 4.326, 1.918], [2.317, 7.593, 7.48], [7.128, 3.213, 5.008], [9.065, 5.503, 4.776], [2.34, 10.325, 6.263], [8.513, 9.737, 2.22], [1.871, 8.617, 1.918], [7.891, 1.777, 2.588], [5.216, 0.558, 2.895], [2.701, 0.549, 1.312], [4.43, 9.323, 0.834], [1.262, 10.845, 3.733], [8.339, 10.026, 7.582], [6.995, 7.813, 4.067], [2.989, 10.908, 9.441], [4.449, 4.399, 4.428], [2.36, 2.646, 10.285]]}}, "structure_relaxed_by_dft": {"cubic_cell_side_angstrom": 10.951, "positions_angstrom": {"Al": [[10.604, 3.476, 10.41], [0.063, 9.525, 8.196], [2.298, 2.211, 5.352]], "La": [[0.551, 4.821, 7.457], [2.398, 3.647, 2.202], [6.321, 6.5, 0.727], [3.705, 7.401, 4.429], [7.471, 4.309, 8.244], [5.569, 8.389, 7.979], [5.116, 1.247, 7.195], [10.682, 8.268, 4.979], [10.104, 1.54, 5.517], [6.627, 0.503, 10.674], [10.712, 10.872, 0.528]], "N": [[8.597, 0.459, 1.792], [1.697, 1.735, 0.654], [7.17, 10.538, 6.509], [8.152, 2.11, 4.224], [1.662, 10.367, 2.149], [3.481, 3.709, 0.003], [5.434, 0.238, 4.492], [9.494, 4.605, 9.53], [3.582, 6.703, 8.089], [7.578, 9.707, 9.086], [8.085, 7.044, 9.982], [1.002, 7.814, 8.52], [4.276, 5.352, 5.76], [2.904, 0.901, 6.412], [5.917, 8.381, 5.294], [7.655, 9.375, 3.684], [10.131, 9.081, 9.926], [3.497, 10.58, 0.13]], "O": [[6.094, 6.083, 7.665], [10.122, 1.801, 10.03], [3.141, 9.009, 6.895], [1.463, 10.404, 9.198], [8.042, 4.511, 5.527], [8.371, 6.925, 4.41], [2.28, 9.915, 4.626], [4.522, 4.064, 8.286], [4.369, 10.424, 8.678], [10.001, 9.114, 2.16], [3.852, 5.247, 3.136], [7.734, 1.815, 8.996], [10.794, 6.536, 10.741], [6.27, 1.626, 2.187], [0.771, 10.031, 6.634], [5.408, 10.209, 1.835], [1.698, 7.09, 6.034], [1.393, 1.522, 3.922], [10.706, 10.584, 4.244], [1.421, 8.416, 0.38], [10.222, 5.891, 5.812], [9.678, 2.815, 7.504], [6.571, 2.826, 6.459], [5.231, 8.424, 10.749], [9.596, 0.265, 7.898], [6.149, 7.015, 2.954], [1.407, 7.719, 3.157], [7.853, 9.12, 0.751], [8.741, 5.593, 1.1], [5.957, 3.834, 4.057], [8.311, 3.143, 1.747], [10.782, 3.87, 1.213], [9.671, 4.781, 3.453], [1.183, 3.546, 9.55], [9.471, 8.93, 7.115], [0.973, 3.184, 5.964], [2.913, 1.572, 9.188], [3.517, 8.41, 1.876], [6.065, 4.63, 10.337], [3.462, 3.103, 4.417], [5.384, 2.143, 9.747], [3.749, 1.198, 2.393]], "Si": [[4.555, 5.516, 7.408], [4.824, 3.66, 9.926], [8.446, 8.687, 10.152], [0.442, 7.901, 10.12], [9.276, 5.97, 10.474], [9.28, 1.721, 8.634], [6.547, 10.024, 4.997], [9.38, 4.334, 1.921], [2.326, 7.6, 7.473], [7.132, 3.21, 5.0], [9.061, 5.503, 4.79], [2.337, 10.32, 6.258], [8.514, 9.737, 2.227], [1.854, 8.62, 1.921], [7.892, 1.777, 2.583], [5.215, 0.564, 2.899], [2.693, 0.555, 1.311], [4.429, 9.325, 0.84], [1.256, 10.854, 3.729], [8.339, 10.031, 7.584], [6.986, 7.812, 4.075], [2.995, 10.894, 9.436], [4.462, 4.403, 4.429], [2.347, 2.638, 10.273]]}}, "run_times": ["melt and quench on the learned potential PET-MAD-S 1.6 (with VASP's single points, to correct its pressure), 6 runs (98 to 103 atoms): 7,264 to 8,585 s each on 4 vCPUs (AMD EPYC).", "r²SCAN+rVV10 relaxation in VASP, 6 runs (98 to 103 atoms): 549 to 1,839 s each on 16 vCPUs (AMD EPYC).", "r²SCAN response to a field in VASP, 4 runs (98 to 103 atoms): 2,253 to 3,678 s each on 16 vCPUs (AMD EPYC).", "r²SCAN response to a field in VASP (again, by damped steps, as the Born charges had missed their sum rule), 2 runs (103 atoms): 2,544 to 3,532 s each on 16 vCPUs (AMD EPYC, Intel Xeon).", "r²SCAN+rVV10 force constants in VASP, 4 runs (98 to 103 atoms): 754 to 1,292 s each on 16 vCPUs (AMD EPYC).", "r²SCAN+rVV10 elastic constants in VASP, 6 runs (98 to 103 atoms): 1,453 to 2,082 s each on 16 vCPUs (AMD EPYC).", "HSE06 levels in VASP, 4 runs (98 to 103 atoms): 138 to 309 s each on 16 vCPUs (AMD EPYC).", "r²SCAN optical spectrum in VASP, 4 runs (98 to 103 atoms): 1,005 to 1,449 s each on 16 vCPUs (AMD EPYC, Intel Xeon)."]}